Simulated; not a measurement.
{"formula": "CeCoIn5", "space_group": "P4/mmm", "property": "surface energy and work function", "of": {"face": "(0 0 1)", "termination": "half a plane of Co, with 2 In at 1.43 Å beneath it as cut"}, "method": {"name": "r²SCAN on a slab", "program": "dft"}, "notes": ["The cut leaves half of one plane on each side, and a face that ends in a whole plane can have very different values.", "The cut breaks 18.6 Co–In (2.72 Å) and 9.3 In–In (2.86 Å) bonds per nm², for the two new faces together.", "The slab is bare and stoichiometric. A learned potential (PET-OMat) chose its cut and starting positions, from which r²SCAN relaxed it.", "The remaining notes are on the crystal's structure and ground state.", "r²SCAN leaves the 4f electron of trivalent Ce at the Fermi level, which can make an insulator a metal. A partly filled 4f shell has several states in r²SCAN, and a calculation can end in one that is up to 0.1 eV per atom above the lowest.", "r²SCAN can give a metal moments that are too large, or that the real one lacks, and can choose the wrong order."], "caution": "Some of these results are doubtful; see the notes after them.", "structure": {"cell": {"a": 4.635, "c": 7.492}, "sites": [["Ce", "1a", 0, 0, 0], ["Co", "1b", 0, 0, 0.5], ["In", "1c", 0.5, 0.5, 0], ["In", "4i", 0, 0.5, 0.3089]], "relaxed_in": "r²SCAN", "starting_structure": "a measured one from the Crystallography Open Database", "slab": {"atoms": 28, "thickness_A": 15.0, "surface_cell": {"a": 6.55, "b": 6.55, "gamma": 90.0}}}, "values": {"surface_energy_J_per_m2": null, "work_function_eV": null}, "ground_state": {"method": "r²SCAN", "program": "dft", "energy_above_hull_meV_per_atom": 0, "magnetic_order": "antiferromagnetic"}, "notes_on_the_results": {"notes": ["Those differ slightly, which adds to the error of any difference between the runs, and can by itself fail a check.", "The slab, or the cell that it's set against, may not have kept the crystal's state of spins and orbitals. So its figures are unreliable, and none is given as a value."], "on_the_method": {"known_error": "None applies, since it gives no value."}}, "run_times": {"this_property": ["The learned potential PET-OMat, first guess at the structure, which DFT may not use (14 atoms): 13 s on 4 vCPUs (AMD EPYC).", "The learned potential PET-OMat, screening and relaxations of candidate slabs, 4 runs (at most 96 atoms): from 34 s (1 face) to 5.5 min (13 faces) on 16 vCPUs (AMD EPYC), summing to 7.9 min.", "r²SCAN relaxation in a fixed cell, with its SCF unconverged (42 atoms, 24 k-points, spin-polarised, cell with vacuum): 95 s on one H100 GPU.", "r²SCAN relaxation in a fixed cell, with its SCF unconverged (28 atoms, 36 k-points, spin-polarised, cell with vacuum): 6.8 min on 16 vCPUs (AMD EPYC).", "r²SCAN relaxation in a fixed cell, 2 runs (spin-polarised, cell with vacuum): 5.4 min (28 atoms, 36 k-points, 5 steps) and 12 min (42 atoms, 24 k-points, 4 steps) on one H100 GPU.", "r²SCAN relaxation in a fixed cell (28 atoms, 36 k-points, spin-polarised, cell with vacuum, 6 steps): 2.5 h on 4 vCPUs (Intel Xeon Platinum 8488C).", "r²SCAN relaxation in a fixed cell (42 atoms, 20 k-points, spin-polarised, cell with vacuum, 4 steps): 69 min on 16 vCPUs (Intel Xeon Platinum 8488C).", "r²SCAN single point, with its SCF unconverged, 2 runs (spin-polarised, cell with vacuum): 9.5 min (28 atoms, 81 k-points) and 62 min (42 atoms, 54 k-points) on 16 vCPUs (AMD EPYC).", "r²SCAN single point, 2 runs (spin-polarised, cell with vacuum): 29 min (28 atoms, 81 k-points) and 1.7 h (42 atoms, 54 k-points) on 32 vCPUs (Intel Xeon).", "r²SCAN single point (28 atoms, 81 k-points, spin-polarised, cell with vacuum): 18 min on 16 vCPUs (Intel Xeon).", "r²SCAN single point (42 atoms, 48 k-points, spin-polarised, cell with vacuum): 2.0 min on one H100 GPU.", "r²SCAN single point, 3 runs (14 atoms, spin-polarised): from 66 s (9×9×9 k-mesh) to 3.3 min (672 k-points) on 4 vCPUs, summing to 6.7 min.", "r²SCAN single point (42 atoms, 48 k-points, spin-polarised, cell with vacuum): 4.7 min on 16 vCPUs (AMD EPYC).", "r²SCAN relaxation in a fixed cell (42 atoms, 20 k-points, spin-polarised, cell with vacuum, 6 steps): 12 s on one H100 GPU.", "Together these used 129 vCPU-hours and 21 min of an H100.", "These runs were for 5 cuts of its faces together."]}}